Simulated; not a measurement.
{"formula": "ZnV2O6", "space_group": "C2/m", "property": "refractive index and optical absorption", "method": {"name": "r²SCAN by independent particles, moved to HSE06's gap, without excitons, local fields, phonons or spin–orbit coupling", "program": "dft", "known_error": "In our tests on 54 crystals with direct gaps over 1.2 eV, it missed the refractive index measured below the gap by 3% on average, while Abbe numbers were about a quarter too high, and absorption near the edge was often only half the measured."}, "notes": ["The onsets share the error of HSE06's gap. In our tests on 25 oxides of early transition metals to which it gave 2 to 4 eV, HSE06 missed the measured gap, mostly an edge of absorption, by 0.4 eV on average, and was usually too wide.", "Coordinates of k are in the reciprocal axes of the conventional cell.", "The remaining notes are on the crystal's structure and ground state.", "A measured crystal that otherwise matches it is reported with a distortion to a lower symmetry, which the calculated one lacks.", "In our tests on thirteen oxides of pentavalent V, the gap in r²SCAN was from 13% narrower than the measured one to 30% wider, and more often wider."], "structure": {"cell": {"a": 9.265, "b": 3.478, "c": 6.633, "beta": 110.35}, "sites": [["Zn", "2a", 0, 0, 0], ["V", "4i", 0.1958, 0, 0.6607], ["O", "4i", 0.0379, 0, 0.7276], ["O", "4i", 0.3059, 0, 0.4325], ["O", "4i", 0.3458, 0, 0.8888]], "relaxed_in": "r²SCAN", "starting_structure": "a measured one from the Crystallography Open Database"}, "values": {"refractive_index_at_long_wavelengths": 2.3, "electronic_permittivity": 5.31, "refractive_index_at_589_nm": 2.41, "refractive_index_at_589_nm_by_polarisation": {"nearly perpendicular to the ab plane": 2.3, "along b": 2.35, "at 8° from a": 2.56}, "birefringence_at_long_wavelengths": 0.223, "birefringence_at_589_nm": 0.257, "abbe_number": 17, "onset_of_direct_absorption_at_1_per_μm_eV": 3.86, "onset_above_band_gap_eV": 0.04, "onset_of_direct_absorption_at_10_per_μm_eV": 4.35, "direct_absorption_at_589_nm_per_μm": 0, "efficiency_of_an_ideal_solar_cell_0.5_μm_thick_by_direct_absorption_percent": 0.1}, "measured": ["The measured optical gap is 2.09 eV, from a Tauc plot for an indirect gap, at an unstated temperature, by diffuse reflectance, on a powder, for the crystal whose published structure has space group C2 (Lakshminarasimhan et al., Journal of Solid State Chemistry, 2022).", "A measured optical gap includes the effect of vibrations, which usually narrow it, by as much as 1 eV in the widest gaps. The exciton's binding lowers it too, and only some calculations include that. It can lie above a calculated one where the gap is indirect or forbidden, or where it is read from a Tauc plot, which depends on the kind of transition that is assumed."], "ground_state": {"method": "r²SCAN", "program": "dft", "energy_above_hull_meV_per_atom": 4, "magnetic_order": "none"}, "notes_on_the_results": {"notes": ["Every transition is moved up by 1.19 eV, which makes the least direct gap 3.85 eV, as in HSE06. The band gap in HSE06 is 3.82 eV, and without phonons nothing is absorbed between the two.", "The transition across r²SCAN's least direct gap, at a point near k = (0.5, 0.41, −0.55), is weak: its Kane energy 2|p|²/m is 0.22 eV, as a mean over polarisations. No transition at that point up to 3.0 eV higher has a mean Kane energy of 1 eV.", "Some polarisation reaches 1 per μm at 3.85 eV, and at 4.25 eV all of them do, a spread of 0.40 eV.", "Up to 11 eV, the mean ε₂, smoothed, has peaks of 11 at 5.4 eV and 6.9 at 8.0 eV.", "The remaining notes are on the crystal's structure and ground state.", "The crystal's relaxation began in space group C2 with 9 atoms in the primitive cell, and ended within 0.03 Å of the higher symmetry of space group C2/m."]}, "run_times": {"this_property": ["HSE06 single point with band energies (9 atoms, 108 k-points, bands at 5 k-points): 53 s on 16 vCPUs (AMD EPYC).", "r²SCAN single point with independent-particle optics, 2 runs (9 atoms, 192 k-points): 31 s (1 k-point for the optics, 24 empty bands) and 18 min (34 empty bands) on 4 vCPUs (Intel Xeon).", "Together these used 87 vCPU-minutes."]}}